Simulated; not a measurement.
{"formula": "Mg3N2", "space_group": "P6_3/mmc", "property": "refractive index and optical absorption", "method": {"name": "r²SCAN by independent particles, moved to HSE06's gap, without excitons, local fields, phonons or spin–orbit coupling", "program": "dft", "known_error": "In our tests on 54 crystals with direct gaps over 1.2 eV, it missed the refractive index measured below the gap by 3% on average, while Abbe numbers were about a quarter too high, and absorption near the edge was often only half the measured."}, "notes": ["The onsets share the error of HSE06's gap. In our tests on 150 semiconductors to which it gave 1 to 4 eV, HSE06 missed the measured gap by 0.3 eV on average, and was up to about 1 eV too narrow in ionic ones.", "The remaining notes are on the crystal's structure and ground state.", "The gap in r²SCAN is typically 20 to 30% too narrow, by our tests."], "caution": "The crystal's structure or ground state is in some doubt; see the notes after the results.", "values": {"refractive_index_at_long_wavelengths": 2.14, "electronic_permittivity": 4.56, "refractive_index_at_589_nm": 2.25, "refractive_index_at_589_nm_by_polarisation": {"across c": 2.2, "along c": 2.35}, "birefringence_at_long_wavelengths": 0.135, "birefringence_at_589_nm": 0.149, "abbe_number": null, "onset_of_direct_absorption_at_1_per_μm_eV": 2.56, "onset_above_band_gap_eV": 0.05, "onset_of_direct_absorption_at_10_per_μm_eV": 3.59, "direct_absorption_at_589_nm_per_μm": 0, "efficiency_of_an_ideal_solar_cell_0.5_μm_thick_by_direct_absorption_percent": 10.7}, "measured": ["Measured on Mg3N2 (Ia-3): refractive index 2.3 (film, at 886 nm, spectroscopic ellipsometry)."], "structure": {"cell": {"a": 3.458, "c": 12.08}, "sites": [["Mg", "2b", 0, 0, 0.25], ["Mg", "4f", "1/3", "2/3", 0.0793], ["N", "2a", 0, 0, 0], ["N", "2c", "1/3", "2/3", 0.25]], "relaxed_in": "r²SCAN", "starting_structure": "a guess, made by putting other elements into another crystal's structure, and relaxing or resizing it with learned potentials"}, "ground_state": {"method": "r²SCAN", "program": "dft", "energy_above_hull_meV_per_atom": 67, "magnetic_order": "none"}, "notes_on_the_results": {"notes": ["Every transition is moved up by 0.57 eV, which makes the least direct gap 2.51 eV, as in HSE06. That is also its band gap.", "The transition across r²SCAN's least direct gap, at Γ, is allowed: its Kane energy 2|p|²/m is 3.51 eV, as a mean over polarisations (5.3 across c and 0.00 along c). That is summed over the 4 transitions within about 0.03 eV of the lowest.", "Some polarisation reaches 1 per μm at 2.53 eV, and at 2.87 eV all of them do, a spread of 0.33 eV. By axis, it is first reached at 2.53 eV across c and 2.87 eV along c.", "Up to 10 eV, the mean ε₂, smoothed, has peaks of 6.7 at 6.8 eV and 4.5 at 9.3 eV.", "The mean index rises by 0.1560 from 656 to 486 nm, for an Abbe number of 8.0, which doesn't count, since the crystal absorbs at or near those wavelengths.", "Sunlight (AM1.5G) offers 6.1 mA/cm² above the band gap of 2.51 eV, of which a film 500 nm thick on a mirror, with no reflection at its front, absorbs 5.3. With only the radiative loss of a perfect absorber with that gap, a film's efficiency would be 10.7%.", "The remaining notes are on the crystal's structure and ground state.", "The crystal lies 67 meV per atom above another structure of this formula, one from the Materials Project in space group Ia-3."]}, "run_times": {"this_property": ["HSE06 single point with band energies (10 atoms, 98 k-points, bands at 3 k-points): 16 s on 16 vCPUs (AMD EPYC).", "r²SCAN single point with independent-particle optics, 2 runs (10 atoms, 192 k-points): 6 s (1 k-point for the optics, 15 empty bands) and 1.8 min (29 empty bands) on 4 vCPUs (AMD EPYC).", "Together these used 12 vCPU-minutes."]}}